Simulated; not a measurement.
{"defect": "Cl in place of O", "place": "2.4 Å from the electrode's outer plane at interface 1", "stack": "amorphous HfO₂ between TiN(001) electrodes", "series": ["Cl in place of O, in a stack of amorphous HfO₂ between TiN(001) electrodes, by its depth", "Impurities in place of O at interface 1, in a stack of amorphous HfO₂ between TiN(001) electrodes, by the element", "Cl in place of O at the interface, for amorphous HfO₂ between electrodes, by the electrode"], "model": "The clean cell has 289 atoms and an area of 116 Å², with sides of 10.8 and 10.8 Å. It repeats the electrode and the oxide with no vacuum, so it's a shorted capacitor with two interfaces, whose outer planes of metal are 18.8 Å apart. The electrode is 5 atomic planes of rock-salt TiN(001). It has r²SCAN's lattice. The oxide has its exact formula, with no further oxygen for the electrode. So thin a glass lies partly in layers along the electrodes. The learned potential PET-MAD melted the oxide and cooled it over 19 ps to its bulk's density, with springs that kept the electrode whole and the layers from mixing. r²SCAN took the lowest of 3 such stacks, tried 14 local disturbances on it (none of the last round lowered it by over 0.06 eV), and relaxed its atoms and period. It is one model, and a real interface has many structures. A barrier comes from a straight line through the oxide's inner potentials, extended towards the metal, though in a glass they can bend. ", "method": "Plane-wave PAW DFT, with waves that fade out about a cutoff of 510 eV and end at 561, a shifted 2×2×1 k-mesh and 0.2 eV of Gaussian smearing, extrapolated to none. The meta-GGA r²SCAN relaxed all the atoms. The screened hybrid HSE06, the meta-GGA LAK and the GGA PBEsol are single points on its structures. Each functional's last run had a search for lower electronic states, and a free spin unless a note says otherwise. A hybrid gives the oxide the widest gap of these, and is the least suited to the metal. The learned potential PET-MAD relaxed 14 starts at this site. r²SCAN relaxed 3 of the resulting forms. Before r²SCAN's lowest form was chosen, another learned potential relaxed 64 distortions of the best so far, and r²SCAN relaxed 2 of the new forms that it gave. The lattice is the clean stack's. Every formation energy includes r²SCAN's step to a 4×4×1 mesh, which is +0.01 eV. The oxide's band edges are its bulk's in the same functional, lined up by the potential at its inner atoms. A glass's lie in the tails of its bands. The cell is neutral, so any charge on the defect comes from the electrodes, whose Fermi level sets it. Every value is for this cell's 8.6 × 10¹³ defects per cm², with no correction to a lone defect. Inside the oxide that density favours smaller charges, lowers a positive defect's levels and raises a negative one's. No value has vibrations or temperature.", "known_errors": "Against 10 measured barriers for electrons, in stacks with stoichiometric interfaces, HSE06 was 1.34 eV off on average (42% of their size), mostly too low. That failed our check, as it did no better between like cases than predicting no change. Against 8 measured barriers for electrons, in stacks with oxidised interfaces, HSE06 was 0.80 eV off on average (25% of their size), mostly too low. That failed our check, as it did no better between like cases than predicting no change. A defect's shift of the barrier had the measured sign in 9 of 9 cases in HSE06, as a median over sites, though 7 of those medians were under 0.1 eV. No formation energy or size of a shift was checked. Where this model's barriers differ from a real gate's, a defect inside the oxide can take another charge there, and its energy differs by about its charge times that. In r²SCAN, doubling the cell's area (at one k-point) lowered the formation energies of charged defects inside the oxide by 0.07 to 0.21 eV in HfO₂ (four cases, averaging 3.5% of their mean size) and by 0.4 to 0.5 eV in SiO₂ (three, 23%). It moved two in amorphous Al₂O₃ by −0.1 and +0.7 eV, the second of which had rebuilt the small cell's glass, and two at an interface by up to 0.06 eV. A harder search, from other random starts, agreed within 0.02 eV in 22 of 23 sampled cases, and lowered one O vacancy in a glass by 1.4 eV (23%). Both used only PET-MAD. Further starts from another learned potential lowered 5 of 50 cases by over 0.1 eV, by a median of 0.4 eV (19%) and up to 4.8, and the method says whether this case had those. No search annealed, so a lower form can still be missed, above all in a glass.", "notes": ["In r²SCAN the bonding also changed over 5 Å from the defect (6 bonds), which is particular to this model, and the bands' shifts include that dipole."], "conventions": "A formation energy exchanges atoms with Cl₂ molecules and O₂ molecules. Edges and peaks count from the Fermi level, and the near atoms' places from the defect, with z rising through the oxide from interface 1 to 2. The barrier runs from the Fermi level to the oxide's conduction edge. The bands' shift fades towards a far electrode because the two are shorted. The barrier's shift follows that of the bands back to the nearer interface, and a positive one raises the electrode's effective work function. A peak is one in the density of Kohn–Sham states on the oxide's atoms near the defect, between −5 and +2.8 eV, and isn't a charge transition level. An orbital of both spins that lay wholly on those atoms would count as two states.", "the_site_in_the_clean_stack_in_r²SCAN": [{"atom": "O150", "bonds_angstrom": ["Hf 2.00", "Hf 2.00", "Ti 2.06"], "bader_charge": -1.31}], "formation_energy_eV": {"HSE06": 4.6, "LAK": 5.16, "r²SCAN": 4.62, "PBEsol": 4.07}, "electron_barrier_of_the_clean_interface_eV": {"HSE06": 1.32, "LAK": 1.04, "r²SCAN": 1.04, "PBEsol": 0.93}, "agreement_of_the_functionals": {"formation_energy": "the same sign in all, with a spread of 1.09 eV, or 24% of its mean size", "shift_of_the_barrier": "the same sign in all, with a spread of 0.03 eV, or 31% of its mean size"}, "relaxed_structure": {"r²SCAN": {"bonds_angstrom": {"Cl290": {"Hf281": 2.38, "Hf176": 2.4, "Ti117": 2.52, "Hf221": 3.07}}, "new_bonds_between_host_atoms_angstrom": {"Hf134–O159": 2.26, "O153–Hf224": 2.02, "O182–Hf189": 2.36, "O207–Hf219": 2.28, "O223–Hf224": 1.95, "Hf231–O250": 2.69, "O255–Hf281": 2.35}, "broken_bonds_angstrom": {"Hf134–O191": 3.19, "O148–Hf224": 3.41, "O153–Hf281": 3.17, "O182–Hf224": 3.0, "Hf192–O226": 3.16, "O201–Hf224": 3.38}, "largest_move_of_a_host_atom_angstrom": {"within 5 Å": 1.22, "beyond": 0.56}, "near_atoms_angstrom": {"Cl290": [0.0, 0.0, 0.0], "Hf281": [0.19, -2.35, 0.34], "Hf176": [-0.73, 2.27, -0.26], "Ti117": [-0.09, -0.02, -2.52], "O158": [1.63, 0.44, 2.28], "O216": [2.15, -1.85, -0.33], "O153": [-1.67, -0.71, 2.3], "O257": [1.47, 2.54, -0.24], "O237": [-0.68, 2.21, 1.84], "Hf221": [-0.32, 0.57, 3.0], "N112": [0.31, -2.06, -2.28], "N106": [1.99, 0.45, -2.38], "O193": [-2.61, 1.76, -0.4], "N107": [-0.5, 2.11, -2.36], "N113": [-2.15, -0.38, -2.44], "O289": [-1.75, -2.77, -0.28], "O200": [1.31, -2.32, 2.03]}}}, "other_minima_without_the_electronic_search": {"r²SCAN": [{"bonded_to": "two Hf and one Ti"}, {"eV_higher": 0.79, "bonded_to": "three Hf and one Ti"}]}, "electrons": {"HSE06": {"oxide_edges_nearest_the_defect_in_the_clean_stack_eV": {"valence": -4.25, "conduction": 1.31}, "those_edges_as_the_layer_of_defects_shifts_them_eV": {"valence": -4.33, "conduction": 1.22}, "peaks_that_it_adds_in_that_gap": "none found", "bader_electrons_gained_by_the_electrode": 0.47, "bader_charges": {"Cl290": -0.72, "Hf281": 2.67, "Hf176": 2.57, "Ti117": 1.85, "Hf221": 2.72}, "their_changes_from_the_clean_stack": {"Hf281": -0.09, "Hf176": -0.1, "Ti117": -0.12, "Hf221": 0.04}, "spin_on_the_near_atoms_muB": 0.0, "shift_of_the_oxide's_bands_eV_by_distance_from_that_interface": {"4 Å": -0.09, "7 Å": -0.06, "10 Å": -0.04, "12 Å": -0.01, "14 Å": 0.0}}, "LAK": {"oxide_edges_nearest_the_defect_in_the_clean_stack_eV": {"valence": -3.56, "conduction": 1.03}, "those_edges_as_the_layer_of_defects_shifts_them_eV": {"valence": -3.65, "conduction": 0.94}, "peaks_that_it_adds_in_that_gap": "none found", "bader_electrons_gained_by_the_electrode": 0.47, "bader_charges": {"Cl290": -0.74, "Hf281": 2.68, "Hf176": 2.6, "Ti117": 1.87, "Hf221": 2.73}, "their_changes_from_the_clean_stack": {"Hf281": -0.08, "Hf176": -0.09, "Hf221": 0.04}, "spin_on_the_near_atoms_muB": 0.0, "shift_of_the_oxide's_bands_eV_by_distance_from_that_interface": {"4 Å": -0.09, "7 Å": -0.07, "10 Å": -0.04, "12 Å": -0.01, "14 Å": 0.0}}, "r²SCAN": {"oxide_edges_nearest_the_defect_in_the_clean_stack_eV": {"valence": -3.41, "conduction": 1.04}, "those_edges_as_the_layer_of_defects_shifts_them_eV": {"valence": -3.49, "conduction": 0.95}, "peaks_that_it_adds_in_that_gap": "none found", "bader_electrons_gained_by_the_electrode": 0.46, "bader_charges": {"Cl290": -0.72, "Hf281": 2.62, "Hf176": 2.53, "Ti117": 1.81, "Hf221": 2.68}, "their_changes_from_the_clean_stack": {"Hf281": -0.09, "Hf176": -0.1, "Hf221": 0.04}, "spin_on_the_near_atoms_muB": 0.0, "shift_of_the_oxide's_bands_eV_by_distance_from_that_interface": {"4 Å": -0.09, "7 Å": -0.06, "10 Å": -0.04, "12 Å": -0.01, "14 Å": 0.0}}, "PBEsol": {"oxide_edges_nearest_the_defect_in_the_clean_stack_eV": {"valence": -2.97, "conduction": 0.92}, "those_edges_as_the_layer_of_defects_shifts_them_eV": {"valence": -3.05, "conduction": 0.84}, "peaks_that_it_adds_in_that_gap": "none found", "bader_electrons_gained_by_the_electrode": 0.42, "bader_charges": {"Cl290": -0.69, "Hf281": 2.5, "Hf176": 2.41, "Ti117": 1.71, "Hf221": 2.56}, "their_changes_from_the_clean_stack": {"Hf281": -0.09, "Hf176": -0.1, "Ti117": -0.1, "Hf221": 0.04}, "spin_on_the_near_atoms_muB": 0.0, "shift_of_the_oxide's_bands_eV_by_distance_from_that_interface": {"4 Å": -0.08, "7 Å": -0.05, "10 Å": -0.03, "12 Å": -0.01, "14 Å": 0.0}}}, "run_times": ["search of the defect's forms with the learned potential PET-MAD (289 atoms): 236 s on 16 vCPUs (AMD EPYC).", "relaxation with r²SCAN, 7 runs (289 atoms): 139 to 996 s each on 16 vCPUs (AMD EPYC, Intel Xeon 6975P-C).", "single point with r²SCAN, 3 runs (289 atoms): 343 to 740 s each on 32 vCPUs (AMD EPYC).", "relaxations with a learned potential, and not DFT (289 atoms): 17 s on one shared H100.", "single point with r²SCAN (289 atoms): 54 s on one H100.", "single point with HSE06 (289 atoms): 304 s on one H200.", "run in the DFT code that needed a larger machine (289 atoms): 1,615 s on 60 vCPUs (AMD EPYC).", "single point with HSE06 (289 atoms): 383 s on one H100.", "single point with LAK, 2 runs (289 atoms): 721 to 6,981 s each on 32 vCPUs (AMD EPYC, Intel Xeon).", "single point with PBEsol, 2 runs (289 atoms): 436 to 3,771 s each on 32 vCPUs (AMD EPYC, Intel Xeon)."]}